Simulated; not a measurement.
{"formula": "Ba6PtAu", "space_group": "P-31c", "property": "electric field gradients and quadrupole couplings", "method": {"name": "r²SCAN", "program": "dft", "known_error": "These runs use the DFT code's usual PAW data, as the ground state did."}, "notes": ["The gradients are for atoms at rest. Vzz is the tensor's principal value of largest size. A coupling is the size of eQVzz/h, for the isotope's tabulated quadrupole moment Q (Stone, IAEA, INDC(NDS)-0833, 2021).", "Spin–orbit coupling is left out, which can move the gradients at and beside Pt and Au. In our tests it moved some heavy elements' by next to nothing, and Bi's in Bi₂Se₃ by over half.", "We haven't compared a gradient at Pt with measurement, so the known error doesn't cover it.", "The gradients are those of the magnetic state, whose order, uneven filling of the orbitals or slight distortion can give a site a gradient or an asymmetry that the structure's symmetry forbids. Where it makes a site's atoms differ, the largest is given. An NQR line leaves out the hyperfine field of that order, which would split it."], "caution": "Some of these results are doubtful; see the notes after them.", "structure": {"cell": {"a": 7.953, "c": 15.173}, "sites": [["Ba", "12i", 0.0059, 0.3246, 0.1213], ["Pt", "2b", 0, 0, 0], ["Au", "2c", "1/3", "2/3", 0.25]], "relaxed_in": "r²SCAN", "starting_structure": "a calculated one from the Alexandria database"}, "values": {"sites": {"Ba": {"Vzz_1e21_V_per_m2": -7.85, "asymmetry": 0.31, "isotope": "137Ba", "quadrupole_coupling_size_MHz": 44.8, "highest_NQR_line_MHz": 22.8}, "Pt": {"Vzz_1e21_V_per_m2": 0.76, "asymmetry": 0.0}, "Au": {"Vzz_1e21_V_per_m2": 1.75, "asymmetry": 0.0, "Vzz_axis": "along c", "isotope": "197Au", "quadrupole_coupling_size_MHz": 23.1, "highest_NQR_line_MHz": 11.6}}}, "ground_state": {"method": "r²SCAN", "program": "dft", "energy_above_hull_meV_per_atom": 7, "magnetic_order": "ferromagnetic"}, "notes_on_the_results": {"notes": ["The gradient at Pt is what is left of large parts that cancel.", "The gradient at Au is less sure than the known error says. Those of linear gold(I) were 11 to 38% too small, and those of square-planar gold(III) up to 1.9 mm/s off, most of all where the measured one is near zero.", "At Ba and Pt, a coarser mesh of k-points may change the gradient by up to a quarter, or by 0.04 × 10²¹ V/m² where it is small.", "The remaining notes are on the crystal's structure and ground state.", "DFT often gives a metal weak moments that the real one lacks, so this one's may not be real."]}, "run_times": {"this_property": ["r²SCAN single point with electric field gradients (16 atoms, 320 k-points, spin-polarised): 3.2 min on 16 vCPUs (Intel Xeon).", "r²SCAN single point with electric field gradients on a coarser k-mesh as a check (16 atoms, 150 k-points, spin-polarised): 2.3 min on 16 vCPUs (Intel Xeon).", "Together these used 87 vCPU-minutes."]}}